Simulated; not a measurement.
{"formula": "YMgCu4", "space_group": "F-43m", "property": "shifts of the vibrations at Γ with pressure", "method": {"name": "harmonic modes at Γ, from force constants by perturbation theory in r²SCAN, in cells with 2% less and more volume, with the shape and atoms relaxed", "program": "The DFT code, with our own scripts for the modes and their slopes", "known_error": "In our only test on a metal, Sb, the slope was nearly twice the measured one, while in 14 insulators without moments, half of 62 measured slopes, all under 10 cm⁻¹ per GPa, were met within 0.4."}, "notes": ["A Grüneisen parameter is −d ln ν/d ln V, and a slope is that times the frequency over the bulk modulus, both at zero pressure and 0 K.", "In our tests, two codes' Grüneisen parameters differed by up to 0.15 for lines above 170 cm⁻¹, and mostly by up to 0.4 for those from 90 to 150, and none under 90 was compared. For a line near 90 cm⁻¹ that pressure softens fast, they were −5.9 and −4.4.", "In our tests on 20 non-magnetic metals in r²SCAN, 1.5 times the k-points along each axis changed the highest line's Grüneisen parameter by 3% or less in 18, and by 10 and 14% in the other two.", "The k-points can move a metal's low modes far: in our tests a denser mesh raised one by half in one metal, and made a large imaginary one real in another."], "caution": "Some of these results are doubtful; see the notes after them.", "structure": {"cell": {"a": 7.169}, "sites": [["Y", "4a", 0, 0, 0], ["Mg", "4c", 0.25, 0.25, 0.25], ["Cu", "16e", 0.6236, 0.6236, 0.6236]], "relaxed_in": "r²SCAN", "starting_structure": "a calculated one from the Materials Project"}, "values": {"highest_mode_slope_cm-1_per_GPa": 6.1, "highest_mode_gruneisen_parameter": 2.43, "least_gruneisen_parameter_of_modes_from_50_cm-1": 0.9, "modes": [{"frequency_cm-1": 126, "symmetry": "T2", "allowed_in": "Raman and infrared", "gruneisen_parameter": 1.8, "slope_cm-1_per_GPa": 2.2, "kinetic_energy_and_motion": "Cu 47%, Y 46%"}, {"frequency_cm-1": 129, "symmetry": "T1", "allowed_in": "neither Raman nor infrared", "gruneisen_parameter": 0.9, "slope_cm-1_per_GPa": 1.2, "kinetic_energy_and_motion": "Cu 100%"}, {"frequency_cm-1": 159, "symmetry": "E", "allowed_in": "Raman", "gruneisen_parameter": 2.2, "slope_cm-1_per_GPa": 3.4, "kinetic_energy_and_motion": "Cu 100%"}, {"frequency_cm-1": 198, "symmetry": "T2", "allowed_in": "Raman and infrared", "gruneisen_parameter": 2.29, "slope_cm-1_per_GPa": 4.4, "kinetic_energy_and_motion": "Cu 83%, Y 15%"}, {"frequency_cm-1": 239, "symmetry": "T2", "allowed_in": "Raman and infrared", "gruneisen_parameter": 1.44, "slope_cm-1_per_GPa": 3.4, "kinetic_energy_and_motion": "Mg 85%"}, {"frequency_cm-1": 256, "symmetry": "A1", "allowed_in": "Raman", "gruneisen_parameter": 2.43, "slope_cm-1_per_GPa": 6.1, "kinetic_energy_and_motion": "Cu 100%"}], "bulk_modulus_GPa": 102}, "ground_state": {"method": "r²SCAN", "program": "dft", "energy_above_hull_meV_per_atom": 0, "magnetic_order": "none"}, "notes_on_the_results": {"notes": ["If it's really a metal, free electrons largely hide the infrared lines.", "A separate calculation of its harmonic spectrum, by frozen waves, found no imaginary mode at its own wavevectors."]}, "run_times": {"this_property": ["r²SCAN relaxation in a fixed cell, 3 runs (6 atoms, 1,024 k-points): from 11 s (1 step) to 14 s (3 steps) on 4 vCPUs (AMD EPYC), summing to 36 s.", "r²SCAN DFPT Γ-point phonons with their ground state, 3 runs (6 atoms, 1,024 k-points): 4.1 to 5.7 min each on 16 vCPUs (AMD EPYC), summing to 14 min.", "Together these used 3.8 vCPU-hours."]}}